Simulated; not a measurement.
{"formula": "PrMg2", "space_group": "Fd-3m", "property": "plasma frequency and Fermi velocity", "method": {"name": "r²SCAN", "program": "Our DFT code and BoltzTraP2 26.3.1", "known_error": "In our tests on 28 metals, its plasma frequencies missed the measured ones by 13% in the median and were mostly too high, most of all in the magnets Fe and FeSn, at 1.7 and 2.6 times the measured."}, "notes": ["BoltzTraP2 interpolated the bands from 120 irreducible k-points. The sums over the Fermi surface are at 300 K, without spin–orbit coupling. The plasma frequency is Drude's, unscreened. All electrons are taken to have one mean free path λ, which isn't calculated. Correlations that make electrons heavier are left out.", "The remaining notes are on the crystal's structure and ground state.", "Pr is calculated as trivalent, with its 4f electrons held in the core, so their moment and levels are left out. Its PAW file is pslibrary's, regenerated with an added f projector that was set by agreement with VASP."], "caution": "The crystal's structure or ground state is in some doubt; see the notes after the results.", "structure": {"origin_choice": 2, "cell": {"a": 8.719}, "sites": [["Pr", "8a", 0.125, 0.125, 0.125], ["Mg", "16d", 0.5, 0.5, 0.5]], "relaxed_in": "r²SCAN", "starting_structure": "a measured one from the Crystallography Open Database"}, "values": {"plasma_frequency_eV": 3.44, "rms_fermi_velocity_1e5_m_per_s": 3.63, "resistivity_times_mean_free_path_1e-16_ohm_m2": 16.1}, "ground_state": {"method": "r²SCAN", "program": "our DFT code", "energy_above_hull_meV_per_atom": 7, "magnetic_order_without_4f_moments": "none"}, "notes_on_the_results": {"notes": ["On their own k-mesh, these sums have 0.95 states per eV and atom at the Fermi level.", "The remaining notes are on the crystal's structure and ground state.", "Only estimates put some other structures of this formula higher, so one may still be lower. They rest partly on a stored DFT result in VASP's r²SCAN, shifted by a fit to the scale of our DFT code's r²SCAN, and partly on a structure that a learned potential relaxed, and DFT didn't."]}, "run_times": {"this_property": ["Our DFT code, r²SCAN single point with band energies, 3 runs (6 atoms, 7×7×7 k-mesh): from 6 s (bands at 22 k-points) to 13 s (bands at 120 k-points) on 4 vCPUs (AMD EPYC), summing to 28 s.", "Our DFT code, r²SCAN single point with band energies, 2 runs (6 atoms, 7×7×7 k-mesh, bands at 320 k-points): 6 to 10 s each on 16 vCPUs (AMD EPYC).", "BoltzTraP2, band interpolation and Boltzmann transport, 3 runs (6 atoms, 5 bands): from 5 s (22 irreducible k-points) to 6 s (120 irreducible k-points) on 4 vCPUs (AMD EPYC), summing to 17 s.", "Together these used 7.3 vCPU-minutes."]}}